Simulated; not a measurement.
{"formula": "CaB2O4", "space_group": "P6_3", "property": "band gap", "method": {"name": "HSE06, without phonons or spin–orbit coupling, but for the values that name the coupling", "program": "dft"}, "caution": "The crystal's structure or ground state is in some doubt; see the notes after the results.", "structure": {"cell": {"a": 8.894, "c": 7.308}, "sites": [["Ca", "2a", 0, 0, 0], ["Ca", "6c", 0.0339, 0.5168, 0.4649], ["B", "2b", "1/3", "2/3", 0.1812], ["B", "2b", "1/3", "2/3", 0.7958], ["B", "6c", 0.1565, 0.8297, 0.7818], ["B", "6c", 0.1573, 0.8311, 0.1653], ["O", "2b", "1/3", "2/3", 0.9896], ["O", "6c", 0.0079, 0.8185, 0.2625], ["O", "6c", 0.0109, 0.7075, 0.6643], ["O", "6c", 0.0992, 0.7769, 0.9734], ["O", "6c", 0.1858, 0.4972, 0.7288], ["O", "6c", 0.2093, 0.716, 0.2562]], "relaxed_in": "r²SCAN", "starting_structure": "a calculated one from the Open Quantum Materials Database"}, "values": {"band_gap_eV": 7.83, "gap_type": "direct", "valence_top_at": "Γ", "conduction_bottom_at": "Γ", "least_direct_gap_eV": 7.83, "band_gap_with_spin_orbit_eV": 7.83}, "ground_state": {"method": "r²SCAN", "program": "dft", "energy_above_hull_meV_per_atom": 29, "band_gap_eV": 6.53, "magnetic_order": "none"}, "notes_on_the_results": {"notes": ["Spin–orbit coupling doesn't change the gap in r²SCAN on this structure, and so is taken not to change HSE06's.", "The remaining notes are on the crystal's structure and ground state.", "The crystal lies 29 meV per atom above another structure of this formula, a measured one (COD 9009534) in space group Pccn."], "on_the_method": {"known_error": "In our tests on 19 crystals other than halides to which it gave over 6 eV, HSE06 missed the measured gap, mostly an edge of absorption, by 0.65 eV on average, and was usually too narrow."}}, "run_times": {"this_property": ["HSE06 single point with band energies (56 atoms, 3×3×3 k-mesh, bands at 4 k-points): 51 s on 16 vCPUs (AMD EPYC).", "r²SCAN+SOC single point with band energies (56 atoms, 36 k-points, with a search for the band edges over many further k-points): 2.6 min on 16 vCPUs (Intel Xeon).", "Together these used 56 vCPU-minutes.", "Of these, the runs added for a study of the band edges with spin–orbit coupling (methods run: r²SCAN+SOC) used 42 vCPU-minutes.", "A calculation may also rest on runs that weren't added for it."]}}